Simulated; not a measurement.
{"formula": "Sc3NiAl2C", "space_group": "Fd-3m", "property": "magnetic moments under pressure", "method": {"name": "r²SCAN, from cells of slightly less and more volume with the shape and atoms relaxed, at 0 K", "program": "dft", "known_error": "In our tests of r²SCAN on three strongly magnetic metals, the net moment's fall with pressure was within 12% of the measured one in two of them, but three times too small in YFe₂, and in 29 crystals whose d ln m/d ln V was 1 or more, another meta-GGA found no magnetic order in half, and typically differed by a factor of two in the rest."}, "caution": "The crystal's structure or ground state is in some doubt; see the notes after the results.", "structure": {"origin_choice": 2, "cell": {"a": 12.086}, "sites": [["Sc", "48f", 0.4269, 0.125, 0.125], ["Ni", "16c", 0, 0, 0], ["Al", "32e", 0.2028, 0.2028, 0.2028], ["C", "16d", 0.5, 0.5, 0.5]], "relaxed_in": "r²SCAN", "starting_structure": "a guess, made by putting other elements into another crystal's structure, and relaxing or resizing it with learned potentials"}, "values": {"log_moment_slope_with_log_volume": null, "hydrostatic_bulk_modulus_GPa": 122}, "ground_state": {"method": "r²SCAN", "program": "dft", "energy_above_hull_meV_per_atom": 0, "magnetic_order": "ferromagnetic", "kind_of_order_is_decided_in_this_method": false}, "notes_on_the_results": {"notes": ["With 2% less and more volume (steps of 0.02 in ln V), and the shape and atoms relaxed, in the same magnetic order, the pressure changes by +2.53 and −2.33 GPa, which is a bulk modulus of 122 GPa.", "The moments are too weak for a slope, at 0.038 μB per atom. From the squeezed cell to the stretched one, the integral of the spin density's size is 0.038, 0.038 and 0.039 μB per atom.", "The remaining notes are on the crystal's structure and ground state.", "The magnetic order is undecided, since the lowest states are too close to rank with confidence. DFT often gives a metal weak moments that the real one lacks, so this one's may not be real."]}, "run_times": {"this_property": ["r²SCAN relaxation in a fixed cell, 3 runs (28 atoms, 6×6×6 k-mesh, spin-polarised): from 38 s (3 steps) to 55 s (4 steps) on 16 vCPUs (AMD EPYC), summing to 2.3 min."]}}